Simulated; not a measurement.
{"formula": "Sr3AsN", "space_group": "P2_1/m", "property": "Bader charges", "method": {"name": "r²SCAN+rVV10, with Bader's analysis of the density", "program": "our DFT code", "known_error": "In our tests on over 100 crystals, our DFT code's and VASP's mean charges of an element differed by 0.01 e in the median, and by about 0.3 e at most, in perchlorates, where our DFT code's match a calculation with all the electrons."}, "notes": ["A Bader charge is not an oxidation state: in a salt it's usually smaller, and in an alloy it also counts how the atoms share the space.", "Our own script averages the atoms' charges, and gives any maximum of the density on a bond between two like atoms of a non-metal or metalloid to those atoms."], "caution": "The crystal's structure or ground state is in some doubt; see the notes after the results.", "structure": {"cell": {"a": 7.312, "b": 5.266, "c": 8.375, "beta": 104.94}, "sites": [["Sr", "2e", 0.0112, 0.25, 0.1317], ["Sr", "2e", 0.3345, 0.25, 0.8483], ["Sr", "2e", 0.7074, 0.25, 0.6254], ["As", "2e", 0.4816, 0.25, 0.2486], ["N", "2e", 0.0044, 0.25, 0.8349]], "relaxed_in": "r²SCAN+rVV10", "starting_structure": "a calculated one from the Alexandria database"}, "values": {"mean_charges_e": {"Sr": 1.38, "As": -2.1, "N": -2.03}, "mean_basin_volumes_Å3": {"Sr": 23.4, "As": 55.6, "N": 30.1}}, "ground_state": {"method": "r²SCAN+rVV10", "program": "our DFT code", "energy_above_hull_meV_per_atom": 130, "magnetic_order": "none"}, "notes_on_the_results": {"notes": ["The remaining notes are on the crystal's structure and ground state.", "The crystal lies 130 meV per atom above another structure of this formula, one built by analogy with a form of Ca₃AsN, in space group Pnma.", "At its size, the gap in r²SCAN+rVV10 is typically 20 to 40% too narrow, by our tests, and can be under half the real one."]}, "run_times": {"this_property": ["Our DFT code, r²SCAN+rVV10 single point with Bader charges (10 atoms, 120 k-points): 34 s on 4 vCPUs (Intel Xeon)."]}}